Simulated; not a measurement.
{"title": "On bare bixbyite Y₂O₃(111), TiF₄ converts the oxide: one Y atom leaves with F ligands, and the rest of the reagent stays", "sort": "conversion", "process": "A model of a step in thermal atomic layer etching. Materials and reagents are varied systematically, so this pair needn't be a known or workable etch.", "surface": "bare bixbyite Y₂O₃(111). The reacting atom is one of the top Y atoms, chosen for its low coordination. It starts with 5 O as neighbours.", "notation": "Each energy is that of its equation's right side less the left, so it's negative where energy is released. What isn't in square brackets is a gas.", "series": [{"series": "On oxides, TiF₄ converts the oxide: a metal atom leaves with F ligands, and the rest of the reagent stays", "what_changes": "the surface", "here": "bare bixbyite Y₂O₃(111)"}, {"series": "On the (111) face of a bixbyite oxide, TiF₄ converts the oxide: a metal atom leaves with F ligands, and the rest of the reagent stays", "what_changes": "the compound", "here": "Y₂O₃"}, {"series": "On bare bixbyite Y₂O₃(111), a reagent converts the oxide: one Y atom leaves with F ligands, and the rest of the reagent stays", "what_changes": "the reagent", "here": "TiF₄"}], "method": {"slab": "The slab was cut from the bulk crystal, with 3 trilayers, of which the lowest is held. Its back is bare and relaxed. For this record DFT relaxed all but the 40 held atoms of the slab's 120 (Y₄₈O₇₂), in a periodic cell of 14.97 by 14.97 Å at 120° (1.94 nm²) that is 27.5 Å high.", "dft": "Plane-wave PAW DFT in our DFT code, with a cutoff of 570 eV (around which the plane waves fade out), the Γ point alone, Gaussian smearing of 0.02 eV and a dipole correction. Each gas is one molecule in a box, at the same cutoff. Structures were converged on r²SCAN+rVV10's own forces, to 0.03 eV/Å unless a doubt says otherwise, by our optimiser, in which a learned potential only chooses the next point. Each energy is then a single point with a search for lower electronic states, magnetic ones included. The values in HSE06-D3(BJ), rev-vdW-DF2, RPBE and ωB97M-V are such single points on r²SCAN+rVV10's structures, and not those methods' own minima or saddles. RPBE has no dispersion term, so can put a state that dispersion binds, as it does a large adsorbed molecule, far too high.", "search": "Each changed surface was searched with the potential PET-MAD-S 1.6, learned from r²SCAN without spin, with D3(BJ) added, in 432 relaxations from random starts, short hot dynamics, ligands placed anew and hops of anions. Only forms in which every ligand is whole and bonded to some metal atom or the new centre, and no other metal atom has moved by over 1.6 Å, were counted. Those counts include a deeper search, from new starts and with more moves of anions, for the surface with 1 Ti in place of its Y atom, and 1 F adsorbed. Molecules' shapes and spins were searched with the learned potential OrbMol-v2. DFT relaxed the lowest one or few of each, and its own lowest is given. A lower form may exist."}, "known_errors": ["This sort of step hasn't been checked against measurements on surfaces.", "A search with twice the effort and another seed led DFT to a form of one of the changed surfaces over 0.1 eV lower in 11 of 46 repeated cases (by up to 1.33 eV). Those repeats were made without any deeper search. On halides, slabs with 1.5 to 2.1 times the atoms changed 12 cases' energies by 0.076 eV on average (2.1% of their mean size), and by at most 0.22. VASP, on the same structures and where it found the same total moments, changed 26 cases' energies by 0.035 eV on average (1.3% of their mean size), and by at most 0.18. A finer k-mesh changed 24 cases' energies by 0.007 eV on average (0.2% of their mean size), and by at most 0.08.", "With two or more ligands on the atom, one search alone can miss a far lower form. ", "Molecules and crystals passed our check of the changes between like cases, against measured or tabulated enthalpies, which include the vibrations that these energies lack. r²SCAN+rVV10's mean errors, with their shares of the enthalpies' mean size, were 0.17 eV (5%) for 19 sublimations of halides, 0.10 eV (9%) for 13 gaseous dimers and adducts, 0.31 eV (33%) for 9 gas reactions that each exchange two to four F for Cl (half of it from InF₃ alone) and 0.33 eV (35%) for 4 reactions that form gaseous acetylacetonates. In the first two groups its values mostly lie above the enthalpies. On r²SCAN+rVV10's structures the four shares were 4, 8, 50 and 52% in HSE06-D3(BJ); 11, 10, 39 and 46% in rev-vdW-DF2; 43, 42, 41 and 53% in RPBE; 4, 5, 35 and 24% in ωB97M-V.", "Energies are electronic ones, extrapolated to no smearing, with no zero-point, thermal or entropy terms and no spin–orbit coupling. They hold for this slab and coverage, and the slab's size wasn't varied for this case.", "These are differences between minima. No barrier was calculated, nor any decomposition of the ligands, and each gas is the one written molecule, though some would condense or form larger ones.", "A conversion counts from the free reagent and the bare surface, so it includes the binding of all that stays. The merely adsorbed reagent may lie far lower, so a negative value doesn't show that the oxide is etched."], "values": [{"quantity": "energy of the conversion", "definition": "[the starting surface] + TiF₄ → [the surface with 1 Ti in place of its Y atom, and 1 F adsorbed] + YF₃", "eV": {"r²SCAN+rVV10": -0.49, "HSE06-D3(BJ)": -0.43, "rev-vdW-DF2": -0.44, "RPBE": -0.49, "ωB97M-V": -0.6}, "agreement": "The 4 methods with dispersion agree on the sign, and span 0.17 eV, or 35% of r²SCAN+rVV10's value. RPBE, without dispersion, has the same sign as r²SCAN+rVV10."}], "states": {"about": "All of these are r²SCAN+rVV10's, unless a key names another method. An atom's number is its place in the cell, and a bonded neighbour is any atom within about 1.3 times the sum of the covalent radii. A slab's gap and edges are those of the whole thin slab at its k-points, surface states and underside included, so they aren't the material's own. Where a molecule has no bound empty level, its LUMO is a state of its box. The dipole is the whole cell's, and is positive where its positive end is on top. Numbers differ from state to state. Positions are those of the reacting atom, its ligands and their bonded neighbours, or of the atoms around a vacancy, with the vacuum along +z.", "each": [{"state": "the starting surface", "formula": "Y₄₈O₇₂", "bonded_neighbours_Å": {"Y106": "O115 2.18, O80 2.20, O111 2.24, O109 2.24, O88 2.40"}, "bonds_that_tie_it_to_the_surface_Å": {"Y106": [2.18, 2.2, 2.24, 2.24, 2.4]}, "bader_charges_e": {"Y106": 2.19}, "gap_eV": {"r²SCAN+rVV10": 3.51, "HSE06-D3(BJ)": 4.38}, "band_edges_from_the_vacuum_eV": {"r²SCAN+rVV10": {"highest_filled": -5.7, "lowest_empty": -2.19}, "HSE06-D3(BJ)": {"highest_filled": -6.37, "lowest_empty": -1.99}}, "dipole_e_Å": 0.0, "positions_Å": "O80 9.28 3.36 11.06; O88 9.46 0.75 12.39; Y106 9.36 3.00 13.22; O109 7.29 2.23 13.59; O111 9.39 5.20 13.59; O115 11.37 2.33 13.72"}, {"state": "TiF₄", "formula": "TiF₄", "bonded_neighbours_Å": {"Ti1": "F4 1.75, F5 1.75, F3 1.75, F2 1.75"}, "bader_charges_e": {"Ti1": 2.42, "F5": -0.61}}, {"state": "the surface with 1 Ti in place of its Y atom, and 1 F adsorbed", "formula": "TiY₄₇O₇₂F", "other_starts_relaxed_by_dft_lie_higher_by_eV": [0.0, 0.13, 0.13], "bonded_neighbours_Å": {"Ti120": "O114 1.85, O108 1.90, O80 1.90, O110 1.94, O88 2.22"}, "bonds_that_tie_it_to_the_surface_Å": {"Ti120": [1.85, 1.9, 1.9, 1.94, 2.22]}, "ligands'_bonds_to_metal_atoms_Å": ["F: F121–Y97 2.75, F121–Y99 2.34, F121–Y103 2.41"], "bader_charges_e": {"Ti120": 2.27, "F121": -0.86}, "gap_eV": {"r²SCAN+rVV10": 3.5, "HSE06-D3(BJ)": 4.35}, "band_edges_from_the_vacuum_eV": {"r²SCAN+rVV10": {"highest_filled": -5.76, "lowest_empty": -2.26}, "HSE06-D3(BJ)": {"highest_filled": -6.41, "lowest_empty": -2.06}}, "dipole_e_Å": -0.12, "positions_Å": "O80 9.28 3.36 11.06; O88 9.51 0.91 12.22; Y97 9.68 -3.29 12.87; Y99 7.63 -0.03 13.08; Y103 11.38 0.13 13.25; O108 7.64 2.40 13.46; O110 9.35 4.91 13.34; O114 11.05 2.55 13.53; Ti120 9.36 3.01 12.93; F121 9.45 -0.92 14.24"}, {"state": "YF₃", "formula": "YF₃", "bonded_neighbours_Å": {"Y1": "F2 1.99, F4 1.99, F3 1.99"}, "bader_charges_e": {"Y1": 2.32, "F2": -0.77, "F3": -0.77, "F4": -0.77}, "homo_lumo_gap_eV": {"r²SCAN+rVV10": 6.48, "HSE06-D3(BJ)": 7.48}, "positions_Å": "Y1 8.18 7.80 8.45; F2 8.67 7.31 6.58; F3 6.82 6.74 9.44; F4 9.17 9.27 9.38"}]}, "run_times": ["r²SCAN+rVV10 relaxation in our DFT code, with the learned potential PET-MAD choosing the steps, 5 runs (120 to 121 atoms): 65 to 120 s each on 16 vCPUs (AMD EPYC, Intel Xeon).", "r²SCAN+rVV10 single point in our DFT code, with a search for lower electronic states, 5 runs (120 to 121 atoms): 196 to 484 s each on 16 vCPUs (AMD EPYC, Intel Xeon).", "search for low forms with the learned potential PET-MAD and D3(BJ), 4 runs (121 to 122 atoms): 1,667 to 3,117 s each on 16 vCPUs (AMD EPYC).", "search for low forms with the learned potential PET-MAD and D3(BJ) (120 atoms): 2,345 s on 32 vCPUs (AMD EPYC).", "rev-vdW-DF2 single point in our DFT code, with a search for lower electronic states, 2 runs (120 to 121 atoms): 75 to 76 s each on 16 vCPUs (AMD EPYC, Intel Xeon).", "RPBE single point in our DFT code, with a search for lower electronic states, 2 runs (120 to 121 atoms): 59 to 60 s each on 16 vCPUs (AMD EPYC).", "HSE06-D3(BJ) single point in our DFT code, with a search for lower electronic states (120 atoms): 18 s on one H200.", "ωB97M-V single point in our DFT code, with a search for lower electronic states (120 atoms): 44 s on one H200.", "search for a molecule's low forms with the learned potential OrbMol-v2, 2 runs (4 to 5 atoms): 13 s each on 8 vCPUs (Intel Xeon).", "r²SCAN+rVV10 relaxation of a molecule in our DFT code, with the learned potential OrbMol-v2 choosing the steps, 2 runs (4 to 5 atoms): 16 to 35 s each on 16 vCPUs (AMD EPYC).", "r²SCAN+rVV10 single point of a molecule in our DFT code, with a search for lower electronic states, 2 runs (4 to 5 atoms): 41 to 60 s each on 8 vCPUs (AMD EPYC).", "rev-vdW-DF2 single point of a molecule in our DFT code, with a search for lower electronic states, 2 runs (4 to 5 atoms): 20 to 32 s each on 8 vCPUs (AMD EPYC).", "RPBE single point of a molecule in our DFT code, with a search for lower electronic states, 2 runs (4 to 5 atoms): 12 to 19 s each on 8 vCPUs (AMD EPYC).", "HSE06-D3(BJ) single point of a molecule in our DFT code, with a search for lower electronic states (5 atoms): 11 s on one H200.", "ωB97M-V single point of a molecule in our DFT code, with a search for lower electronic states (5 atoms): 10 s on one H200.", "HSE06-D3(BJ) single point in our DFT code, with a search for lower electronic states (121 atoms): 22 s on one H100.", "ωB97M-V single point in our DFT code, with a search for lower electronic states (121 atoms): 60 s on one H100.", "HSE06-D3(BJ) single point of a molecule in our DFT code, with a search for lower electronic states (4 atoms): 25 s on 8 vCPUs (AMD EPYC).", "ωB97M-V single point of a molecule in our DFT code, with a search for lower electronic states (4 atoms): 103 s on 8 vCPUs (AMD EPYC)."]}